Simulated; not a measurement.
{"formula": "In3Ga9Sn2", "space_group": "Immm", "property": "electric field gradients and quadrupole couplings", "method": {"name": "r²SCAN", "program": "dft", "known_error": "In our tests on 74 crystals, 83 quadrupole couplings of various elements lay typically 10% from the measured ones, and within 25% four times in five, though small ones can be far off."}, "notes": ["The gradients are for atoms at rest. Vzz is the tensor's principal value of largest size. A coupling is the size of eQVzz/h, for the isotope's tabulated quadrupole moment Q (Stone, IAEA, INDC(NDS)-0833, 2021). A site's number counts its element's sites in the structure's order.", "Spin–orbit coupling is left out, which can move the gradients at and beside In and Sn. In our tests it moved some heavy elements' by next to nothing, and Bi's in Bi₂Se₃ by over half.", "The remaining notes are on the crystal's structure and ground state.", "r²SCAN puts grey tin, the reference for Sn, about 0.1 eV per atom too far below white tin, the metal (against the real difference in Mehl et al., arXiv:2010.07168). So a metal's formation energy can be about 0.1 eV too high for each Sn atom, as our fit to measured intermetallics also finds, with a wide scatter. That changes its energy above the hull only where elemental Sn is a competing phase."], "caution": "Some of these results are doubtful; see the notes after them.", "structure": {"cell": {"a": 4.171, "b": 10.519, "c": 13.88}, "sites": [["In", "2a", 0, 0, 0], ["In", "4i", 0, 0, 0.3064], ["Ga", "2d", 0.5, 0, 0.5], ["Ga", "8l", 0, 0.2809, 0.1623], ["Ga", "8l", 0, 0.3798, 0.3406], ["Sn", "4h", 0, 0.2015, 0.5]], "relaxed_in": "r²SCAN", "starting_structure": "a calculated one from the Alexandria database"}, "values": {"sites": {"In1": {"Vzz_1e21_V_per_m2": 4.15, "asymmetry": 0.11, "isotope": "115In", "quadrupole_coupling_size_MHz": 77.5, "highest_NQR_line_MHz": 12.9}, "In2": {"Vzz_1e21_V_per_m2": 2.27, "asymmetry": 0.35, "isotope": "115In", "quadrupole_coupling_size_MHz": 42.3, "highest_NQR_line_MHz": 6.99}, "Ga1": {"Vzz_1e21_V_per_m2": 3.31, "asymmetry": 0.25, "Vzz_axis": "along c", "isotope": "69Ga", "quadrupole_coupling_size_MHz": 13.7, "highest_NQR_line_MHz": 6.91}, "Ga2": {"Vzz_1e21_V_per_m2": 3.34, "asymmetry": 0.34, "Vzz_axis": "at 55° to its shortest bond (to Ga)", "isotope": "69Ga", "quadrupole_coupling_size_MHz": 13.8, "highest_NQR_line_MHz": 7.03}, "Ga3": {"Vzz_1e21_V_per_m2": -4.62, "asymmetry": 0.29, "Vzz_axis": "towards a neighbouring Ga", "isotope": "69Ga", "quadrupole_coupling_size_MHz": 19.1, "highest_NQR_line_MHz": 9.69}, "Sn": {"Vzz_1e21_V_per_m2": -3.9, "asymmetry": 0.92}}}, "ground_state": {"method": "r²SCAN", "program": "dft", "energy_above_hull_meV_per_atom": 114, "magnetic_order": "none"}, "notes_on_the_results": {"notes": ["By Löwdin's projections, Ga1's p orbital along the axis of Vzz holds 0.55 electrons, and the two across it 0.61 each on average; Ga2's p orbital along the axis of Vzz holds 0.57 electrons, and the two across it 0.64 each on average; Ga3's p orbital along the axis of Vzz holds 0.72 electrons, and the two across it 0.66 each on average. These counts move charge from anions to cations, so they compare only between sites with like neighbours, and to about 0.03 electron. In our tests an imbalance of under 0.2 electron followed the gradient poorly.", "At In1, In2 and Sn, a coarser mesh of k-points may change the gradient by up to a quarter, or by 0.04 × 10²¹ V/m² where it is small.", "Where the asymmetry is near 1, Vzz's sign and axis say little."]}, "run_times": {"this_property": ["r²SCAN single point with electric field gradients, 2 runs (14 atoms): 17 s (288 k-points) and 38 s (648 k-points) on 16 vCPUs (Intel Xeon).", "r²SCAN single point (14 atoms, 288 k-points): 34 s on 16 vCPUs (Intel Xeon).", "Together these used 24 vCPU-minutes."]}}